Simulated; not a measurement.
{"formula": "CuMoO4", "space_group": "Cmcm", "property": "orbital make-up of the electronic states", "method": {"name": "r²SCAN+U (U = 3 eV on Cu and 2.7 eV on Mo), with Löwdin's projections of the states", "program": "our DFT code", "known_error": "In our tests on eleven compounds of Cr to Ni, VASP's U, which acts on other orbitals than our DFT code's, gave the d states 1 to 9 points more of the valence edge, in one made the lowest empty state another band's, and moved the d states' centre up by up to 0.4 eV and the anion's p down by up to 0.6 in the five where those were compared, while another choice of orbitals often changes a share by 10 to 60% of itself."}, "notes": ["Our DFT code projects the states on free atoms' orbitals, made orthogonal by Löwdin's method, and our own script averages over energy, so counts and shares are approximate.", "A shell's centre is the mean energy of the middle 80% of its filled states, over all its element's atoms, and its marks are the means around their 10% and 90% points. Its count includes its share of the bonds, so a formally empty shell has one too.", "What a shell has below the lowest energy that is counted, as in the 2s bands of N, O and F, is left out, so its count can be short.", "Energies are from the valence-band top, and states are counted down to −12 eV. A shell may have gaps between its marks, so its centre is a mean and needn't be a level. Weight in a distant band can pull a mark far out, and the centre too.", "The U lowers the filled states of the shell that it acts on and raises the empty ones, so these figures depend on its size.", "The shares of the highest filled and the lowest empty state are means over any states that are degenerate with them. Those within 0.3 eV can differ, since a flatter band nearby can outweigh that state.", "The rest of the states lies in shells that aren't named, such as most elements' outer s, or in no orbital, as between the atoms. Most metals' empty p shells aren't projected on, so their neighbours' counts and shares take in part of that weight.", "The remaining notes are on the crystal's structure and ground state.", "In our tests on ten oxides and oxychlorides of divalent Cu, the gap in r²SCAN with a U missed measured ones by 0.4 eV on average, and was from 1.0 too narrow to 0.4 too wide.", "r²SCAN+U can choose the wrong magnetic order, or give one to a crystal that really has none."], "caution": "The crystal's structure or ground state is in some doubt; see the notes after the results.", "values": {"filled_shells": {"Cu 3d": {"electrons_per_atom": 9.1, "centre_eV": -3.19, "lower_mark_eV": -5.5, "upper_mark_eV": -1.1}, "Mo 4d": {"electrons_per_atom": 3.4, "centre_eV": -3.96, "lower_mark_eV": -5.4, "upper_mark_eV": -2.1}, "O 2p": {"electrons_per_atom": 4.8, "centre_eV": -2.62, "lower_mark_eV": -5.1, "upper_mark_eV": -0.7}}, "shares_within_0.3_eV_of_the_valence_band_top_percent": {"O 2p": 64, "Cu 3d": 32, "Mo 4d": 1, "the rest": 3}, "shares_within_0.3_eV_of_the_conduction_band_bottom_percent": {"Cu 3d": 65, "O 2p": 22, "Mo 4d": 7, "the rest": 5}, "shares_of_the_highest_filled_state_percent": {"O 2p": 65, "Cu 3d": 32, "Mo 4d": 1, "the rest": 2}, "shares_of_the_lowest_empty_state_percent": {"Cu 3d": 70, "O 2p": 17, "Mo 4d": 6, "the rest": 8}}, "structure": {"cell": {"a": 5.64, "b": 9.227, "c": 5.914}, "sites": [["Cu", "4a", 0, 0, 0], ["Mo", "4c", 0, 0.3615, 0.25], ["O", "8f", 0, 0.2525, 0.016], ["O", "8g", 0.234, 0.9787, 0.25]], "relaxed_in": "r²SCAN+U (U = 3 eV on Cu and 2.7 eV on Mo)", "starting_structure": "a calculated one from the Open Quantum Materials Database"}, "ground_state": {"method": "r²SCAN+U", "program": "our DFT code", "energy_above_hull_meV_per_atom": 43, "magnetic_order": "antiferromagnetic"}, "notes_on_the_results": {"notes": ["The remaining notes are on the crystal's structure and ground state.", "Started from a learned potential's guess instead, DFT relaxes the crystal into another form, with space group Cmcm and 13.11 Å³ per atom, which is 10 meV per atom lower.", "The crystal lies 43 meV per atom above another structure of this formula, a measured one (COD 1535336) in space group P-1.", "The electrons with a U may settle in several states, and this is the lowest that a search found in this cell."]}, "run_times": {"this_property": ["Our DFT code, r²SCAN+U single point with density of states (24 atoms, 80 k-points, 768-point k-mesh for the density of states, spin-polarised): 4.9 min on 16 vCPUs (AMD EPYC)."]}}